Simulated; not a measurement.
{"formula": "MnFe2", "space_group": "Immm", "property": "altermagnetism and spin splitting", "method": {"name": "r²SCAN", "program": "dft", "known_error": "Its classing of a given order agreed with a second analysis for all 137 antiferromagnets in our tests, so it is as sure as the calculated order and structure."}, "notes": ["The remaining notes are on the crystal's structure and ground state.", "r²SCAN puts the magnetic metals Cr, Fe and Co too low in energy beside many of their compounds, so one that has been made can seem unstable, most of all where that element is among its competing phases.", "A non-collinear magnetic order, of which none was calculated, may be lower.", "r²SCAN can give a metal moments that are too large, or that the real one lacks, and can choose the wrong order.", "r²SCAN's large moments on Mn made several metals' volumes over 5% too large in our tests."], "caution": "The crystal's structure or ground state is in some doubt; see the notes after the results.", "values": {"is_altermagnet": false, "largest_spin_moment_within_a_sphere_μB": 3.4}, "structure": {"cell": {"a": 2.554, "b": 3.865, "c": 7.582}, "sites": [["Mn", "2a", 0, 0, 0], ["Fe", "4i", 0, 0, 0.3384]], "relaxed_in": "r²SCAN", "starting_structure": "a calculated one from the Alexandria database"}, "ground_state": {"method": "r²SCAN", "program": "dft", "energy_above_hull_meV_per_atom": 140, "magnetic_order": "antiferromagnetic"}, "notes_on_the_results": {"notes": ["In the calculated order, spins are parallel out to 2.57 Å, and opposed in half of the Fe–Mn pairs at 2.62 Å and in half of the Fe–Fe pairs at 2.68 Å. The real crystal's pattern can be another.", "It isn't an altermagnet, since a translation takes one spin's atoms to the other's, which makes the two spins' bands the same at every k-point. None of the orders that were searched is one.", "The remaining notes are on the crystal's structure and ground state.", "In its magnetic order, a distortion shifts atoms by up to 0.02 Å, which is averaged out in the structure that is given."]}}